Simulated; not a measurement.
{"formula": "SrLa2ZrO6", "space_group": "R3", "property": "large polarons", "method": {"name": "r²SCAN, by Fröhlich's model and Feynman's solution of it, from the band masses, the Born charges and the vibrations at Γ", "program": "dft", "known_error": "In our tests on six simple semiconductors and halides, the electrons' coupling lay within 20% of the value that follows from measurements in five (listed by Devreese, arXiv:cond-mat/0004497) and was half of it in CuCl (whose measured phonon we took from memory), and holes, edges of d or f bands and compounds of Pb, Bi or Po weren't tested."}, "notes": ["Masses are in electron masses, at the polar phonons' energy from each band edge, and α is the Fröhlich coupling. The model leaves out short-range forces, which can trap a carrier whatever its α.", "Here k is in the reciprocal vectors of the cell that is given.", "The remaining notes are on the crystal's structure and ground state.", "The gap in r²SCAN is typically 20 to 30% too narrow, by our tests."], "structure": {"cell": {"a": 6.034, "c": 15.243}, "sites": [["Sr", "3a", 0, 0, 0], ["La", "3a", 0, 0, 0.2278], ["La", "3a", 0, 0, 0.7289], ["Zr", "3a", 0, 0, 0.5096], ["O", "9b", 0.0511, 0.3382, 0.1136], ["O", "9b", 0.0652, 0.6646, 0.271]], "relaxed_in": "r²SCAN", "starting_structure": "a calculated one from the Alexandria database"}, "values": {"electron_frohlich_coupling": 2.43, "electron_polaron_binding_meV": 169, "electron_polaron_mass_m_e": null, "hole_frohlich_coupling": 4.77, "hole_polaron_binding_meV": 340, "hole_polaron_mass_m_e": null, "mean_longitudinal_polar_phonon_meV": 67}, "ground_state": {"method": "r²SCAN", "program": "dft", "energy_above_hull_meV_per_atom": 67, "magnetic_order": "none"}, "notes_on_the_results": {"notes": ["ε∞ is 4.08 and ε₀ is 19.1, and 1/ε∞ − 1/ε₀, as a mean over directions, is 0.193. The longitudinal polar modes that screen most lie between 49 and 75 meV.", "Electrons, at Γ: the conductivity mass is 0.84, and α uses ⟨√m⟩² = 0.77. Summed over the polar modes, α is 2.43, and with a mean phonon of 67 meV the length √(ħ/2mω) is 8.6 Å. The polaron is bound by 169 meV, and its mass is 1.4. By another interpolation of the bands, summed over the whole zone with any other valleys, the conductivity mass is about 0.94 instead, so the polaron's mass counts as no value.", "Holes, at a point near k = (0.54, −0.47, 0.53): the conductivity mass is 3.1, and α uses ⟨√m⟩² = 2.9. Summed over the polar modes, α is 4.77, and with a mean phonon of 67 meV the length √(ħ/2mω) is 4.4 Å. The polaron is bound by 340 meV, and its mass is 14. With the band's anisotropy, the coupling adds to the polaron's mass, to first order, as α = 5.72 would in a round band. By direction and band, the masses run from about 1.5 to 12 or more, so one mass stands for them only roughly. The polaron's mass counts as no value, since at so strong a coupling it rises steeply with any error in α, and the carrier may trap itself.", "Each band within 0.12 eV of an edge is calculated out to 0.4 Å⁻¹ from it, and interpolated smoothly between the calculated directions. The conductivity mass is from the carriers' mean squared speed in those bands, by Boltzmann's weights. Their kT is set to two fifths of the phonons' energy, so that a parabolic band's current would be carried at that energy.", "For the coupling and the range of masses, a band is taken as a parabola in each direction, which understates α and the polaron's mass where it flattens further out. Where it doesn't reach the phonons' energy, the parabola is fitted where it comes nearest to that, and is rough. In the coupling, a split-off band counts by its Boltzmann factor at 300 K, or is left out if it's over 0.04 eV away and flat in some direction. A polaron's mass is the conductivity mass times the factor that Feynman's whole solution gives for the ellipsoid that best fits its band."]}, "run_times": {"this_property": ["r²SCAN DFPT Γ-point phonons, permittivity and Born charges with their ground state (10 atoms, 4×4×4 k-mesh, further k-points of its own for the field's response): 33 s on 16 vCPUs (Intel Xeon).", "r²SCAN single point with band energies, 4 runs (10 atoms, 4×4×4 k-mesh): from 15 s (bands at 1 k-point) to 30 s (bands at 77 k-points) on 4 vCPUs (Intel Xeon), summing to 91 s.", "r²SCAN single point with band energies (10 atoms, 4×4×4 k-mesh, bands at 393 k-points): 22 s on 16 vCPUs (Intel Xeon).", "Together these used 21 vCPU-minutes."]}}